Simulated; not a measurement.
{"compound": "Zr(C5Me5)2H2", "formula": "C20H32Zr", "g_per_mol": 363.7, "ligands_with_charges_guessed_from_their_bond_lengths": {"C5Me5": "Cc1c(C)c(C)[c-](C)c1C, bound by 5 C", "H": "[H-], bound by 1 H"}, "crystal": "The start is a measured structure (at 193 K, Bradley M. Kraft et al., 2001, doi:10.1021/ja016087l; COD 4115763). As it's used here, it's in P2_12_12 and is made of molecules, with 8 C20H32Zr in a primitive cell.", "method": "Plane-wave PAW DFT in VASP 6.6.1, at 520 eV, without spin–orbit coupling. rev-vdW-DF2 relaxed the crystal, with its cell and in its starting symmetry unless a mode at Γ proved clearly unstable, and the free molecule. r²SCAN-D4, r²SCAN+rVV10 and, in all but the dearest crystals, PBE0-D4 are single points on those structures. The compound is taken to stay this crystal and to evaporate whole: melting, other crystal forms, the loss of a ligand and decomposition weren't calculated, so a value doesn't show that it can be sublimed. Each molecule is in a cube that keeps it over 9 Å from its images, with a dipole correction. The crystal's k-mesh is 1×1×1 for its energies, in a primitive cell of 15.3×15.5×15.6 Å, and repeats over at least 10.5 Å for its relaxation. PBE0's exact exchange is cut off at 7 Å in both phases. No larger or smaller molecule was tried in the vapour. Its vibrations weren't calculated, so it has no vapour pressure, and the crystal's stability is untested.", "known_errors": ["In a check against measurements, rev-vdW-DF2 met our marks for enthalpies and temperatures, but missed our mark for changes between like compounds. They're mostly halides, carbonyls, cyclopentadienyls and β-diketonates, with no amide or alkoxide. Some vibrations, single points and gases' shapes were redone after its first scores.", "On 69 measured crystals the enthalpy's mean error was 13% in rev-vdW-DF2, 13% in r²SCAN-D4, 19% in r²SCAN+rVV10 and 11% in PBE0-D4, with biases of +8%, +3%, +17% and +3%. Part of that is the measurements', as two of one compound differ by 13% on average, in the 39 that have several. In rev-vdW-DF2 the change between 92 like pairs was off by 14 kJ/mol (81% of its mean size), with the right sign in 40 of the 53 changes of 10 kJ/mol or more.", "On 29, the kelvins at which a measured pressure is reached were off by 8%, 12%, 8% and 12%, in that order of methods, and the pressures by a mean 1.0, 1.6, 1.0 and 1.7 powers of ten. For the 16 metal-organics, hypothetical packings included, log10 of the calculated pressure over the measured one averaged +1.2, +1.9, +0.1 and +2.4, and 9 M(acac)3's entropies of sublimation were 12 to 20% too high, which r²SCAN+rVV10's high enthalpies offset.", "Hypothetical packings were off by 24% in 25 enthalpies and 15% in 6 temperatures, in rev-vdW-DF2. The worst temperature, ZrBr4's, was off by -44%.", "A second DFT program, our DFT code, repeated 44 early crystals' static energies on the same structures. It differed by a mean 1.5% in r²SCAN+rVV10, but was always lower in rev-vdW-DF2: by 4 to 7% for compounds with carbon, and by up to 18% for halides.", "In small crystals, 680 eV (six tested) or finer grids (five) moved the static energies by 0.6% at most. Another 3 Å on the least vacuum and the mesh's least repeat (eleven) moved them by up to 0.3%, or 2% in SbI3. A larger cell for the vibrations moved six crystals' entropies by up to 1.6%, and their lowest optical modes by up to 7%, but in 39 whose first cell had forces of over 0.04 eV/Å it moved the entropy by up to 6%, and in 17 of those a low mode by 10 to 58%. ", "For a random 30 early molecules of over 35 atoms, a longer search of the gas's shapes, from another seed, gained at most 0.6 kJ/mol (0.3% of the static energy). "], "spin": {"net_unpaired_electrons": "0", "about": "No other spin of the crystal's own molecule was calculated."}, "sublimation": [{"change": "Zr(C5Me5)2H2, crystal → Zr(C5Me5)2H2, gas", "static_energy_kJ_per_mol": {"rev-vdW-DF2": 123.7, "r²SCAN-D4": 106.3, "r²SCAN+rVV10": 127.0, "PBE0-D4": 100.5, "range": "26.5 kJ/mol, 23% of their mean size"}, "enthalpy_at_298_K_kJ_per_mol_guessed_as_2RT_less": {"rev-vdW-DF2": 118.7, "r²SCAN-D4": 101.3, "r²SCAN+rVV10": 122.1, "PBE0-D4": 95.5, "range": "26.6 kJ/mol, 24% of their mean size"}}], "parts_of_the_first_static_energy_kJ_per_mol": {"parting_the_rigid_molecules_in_rev-vdW-DF2": 127.5, "their_relaxing_in_the_gas_in_rev-vdW-DF2": -3.9, "the_D4_term_of_r²SCAN-D4": 71.6, "the_D4_term_of_PBE0-D4": 114.1}, "in_rev-vdW-DF2": {"mean_bonds_Å": {"measured": {"Zr–C": 2.514}, "relaxed_crystal": {"Zr–C": 2.521}, "gas": {"Zr–C": 2.518}}, "crystal": {"density_g_per_cm3": 1.303, "short_contacts_between_molecules_Å": {"C···H": 2.58, "C···C": 3.24, "H···H": 2.25}, "space_group": "P2_12_12", "hall_symbol": "P 2 2ab", "cell_Å_and_degrees": [15.291, 15.593, 15.548, 90.0, 90.0, 90.0], "fractional_sites": "Zr 0.2743 0.2328 0.3876; Zr 0.7092 0.2330 0.0973; C 0.1783 0.2993 0.5894; C 0.1726 0.4390 0.4326; C 0.1163 0.1252 0.5184; C 0.1094 0.3440 0.2680; C 0.0759 0.1463 0.3146; C 0.3766 0.3878 0.5308; C 0.4033 0.1875 0.5715; C 0.4016 0.4136 0.3277; C 0.4616 0.0969 0.3998; C 0.4634 0.2362 0.2497; C 0.1620 0.2827 0.4958; C 0.1604 0.3436 0.4268; C 0.1313 0.2026 0.4633; C 0.1294 0.3005 0.3516; C 0.1114 0.2134 0.3742; C 0.3907 0.3181 0.4660; C 0.4061 0.2297 0.4849; C 0.4051 0.3303 0.3758; C 0.4311 0.1878 0.4070; C 0.4311 0.2501 0.3396; C 0.8123 0.0803 0.2371; C 0.9198 0.1282 0.0738; C 0.6140 0.0465 0.1816; C 0.7884 0.1261 0.9095; C 0.6051 0.0665 0.9748; C 0.5871 0.4231 0.1099; C 0.7389 0.4059 0.2474; C 0.6689 0.3765 0.9241; C 0.9087 0.3389 0.1543; C 0.8673 0.3307 0.9510; C 0.7740 0.0931 0.1494; C 0.8225 0.1178 0.0750; C 0.6864 0.0749 0.1232; C 0.7647 0.1148 0.0025; C 0.6807 0.0875 0.0323; C 0.6775 0.3907 0.0917; C 0.7444 0.3794 0.1550; C 0.7135 0.3693 0.0096; C 0.8214 0.3499 0.1122; C 0.8025 0.3444 0.0220; H 0.1184 0.2865 0.6269; H 0.1975 0.3661 0.6015; H 0.2292 0.2576 0.6172; H 0.1102 0.4717 0.4177; H 0.2211 0.4637 0.3863; H 0.1927 0.4599 0.4972; H 0.0601 0.1362 0.5618; H 0.1736 0.1108 0.5590; H 0.1026 0.0681 0.4793; H 0.0481 0.3815 0.2731; H 0.1011 0.2975 0.2154; H 0.1614 0.3890 0.2489; H 0.0043 0.1532 0.3067; H 0.0886 0.0813 0.3392; H 0.1055 0.1509 0.2502; H 0.4399 0.4178 0.5477; H 0.3480 0.3632 0.5906; H 0.3337 0.4391 0.5068; H 0.4699 0.1689 0.5920; H 0.3628 0.1289 0.5709; H 0.3769 0.2308 0.6211; H 0.4680 0.4340 0.3082; H 0.3740 0.4655 0.3672; H 0.3625 0.4085 0.2683; H 0.5333 0.0929 0.4075; H 0.4453 0.0688 0.3368; H 0.4316 0.0564 0.4494; H 0.5356 0.2422 0.2465; H 0.4353 0.2831 0.2048; H 0.4469 0.1718 0.2257; H 0.2719 0.1129 0.4071; H 0.2710 0.2436 0.2665; H 0.8584 0.0256 0.2372; H 0.7615 0.0664 0.2851; H 0.8491 0.1371 0.2592; H 0.9514 0.0645 0.0678; H 0.9446 0.1570 0.1337; H 0.9430 0.1677 0.0198; H 0.5495 0.0604 0.1535; H 0.6174 0.0791 0.2444; H 0.6174 0.9767 0.1938; H 0.7779 0.0653 0.8746; H 0.8575 0.1441 0.9019; H 0.7489 0.1754 0.8765; H 0.6127 0.0013 0.9479; H 0.6008 0.1115 0.9203; H 0.5424 0.0693 0.0093; H 0.5875 0.4929 0.1218; H 0.5587 0.3924 0.1674; H 0.5429 0.4107 0.0557; H 0.7581 0.4740 0.2546; H 0.7828 0.3677 0.2882; H 0.6721 0.3991 0.2730; H 0.6774 0.4418 0.8976; H 0.5985 0.3633 0.9292; H 0.6968 0.3316 0.8767; H 0.9359 0.4020 0.1731; H 0.9566 0.3087 0.1111; H 0.9050 0.3001 0.2136; H 0.8935 0.3935 0.9300; H 0.8374 0.3009 0.8941; H 0.9240 0.2918 0.9704; H 0.5951 0.2360 0.0494; H 0.6946 0.2326 0.2172"}, "gas": {"Zr(C5Me5)2H2": {"search": "The learned potential OrbMol-v2 relaxed 32 shaken starts, with any groups turned, and no other isomer tried. DFT relaxed the shape that it has in the crystal's start, and the potential's lowest. The second ended lower, by 0.4 kJ/mol. One ring was then turned halfway to its next atom and it was relaxed again, which gained under 0.3 kJ/mol, if anything.", "ligand_atoms_at_bonding_distance": "Zr has 10 C and 2 H", "dipole_D": 2.17, "structure_Å": "Zr -0.426 -0.122 -0.230; C 2.878 -1.502 -0.475; C 1.907 -0.734 2.499; C 0.585 -3.194 -1.822; C -1.051 -1.771 2.861; C -1.910 -3.264 0.145; C 2.526 2.007 -0.098; C 1.036 1.767 -2.869; C 0.304 2.416 2.199; C -2.116 2.108 -2.325; C -2.503 2.643 0.783; C 1.506 -1.696 0.098; C 1.063 -1.331 1.412; C 0.468 -2.459 -0.521; C -0.253 -1.855 1.596; C -0.622 -2.544 0.400; C 1.038 1.935 -0.274; C 0.367 1.887 -1.534; C 0.052 2.144 0.745; C -1.030 2.070 -1.294; C -1.225 2.241 0.111; H 3.447 -2.449 -0.451; H 3.458 -0.759 0.088; H 2.847 -1.178 -1.529; H 2.400 -1.534 3.080; H 1.312 -0.143 3.209; H 2.704 -0.088 2.104; H 1.210 -2.649 -2.543; H -0.397 -3.349 -2.289; H 1.044 -4.187 -1.662; H -0.901 -0.810 3.378; H -0.755 -2.569 3.566; H -2.127 -1.872 2.667; H -1.787 -4.355 0.274; H -2.268 -3.098 -0.884; H -2.701 -2.930 0.829; H 2.872 3.049 -0.224; H 3.062 1.399 -0.840; H 2.847 1.682 0.902; H 0.352 1.362 -3.628; H 1.912 1.101 -2.830; H 1.392 2.752 -3.221; H 1.321 2.132 2.500; H -0.404 1.880 2.852; H 0.187 3.492 2.418; H -2.413 3.148 -2.549; H -3.018 1.579 -1.979; H -1.796 1.638 -3.265; H -3.381 2.264 0.243; H -2.584 3.745 0.828; H -2.559 2.262 1.812; H -0.620 -0.624 -2.032; H -2.141 -0.169 0.537"}}}, "run_times": ["r²SCAN single point on a molecule, to choose its spin, in VASP (53 atoms): 53 s on 16 vCPUs (AMD EPYC).", "rev-vdW-DF2 relaxation of a crystal and its cell in VASP (424 atoms): 8,076 s on 32 vCPUs (Intel Xeon).", "single points on a crystal, up to r²SCAN+rVV10, in VASP (424 atoms): 1,664 s on 32 vCPUs (Intel Xeon).", "single points on a crystal, up to PBE0, in VASP (424 atoms): 2,625 s on 32 vCPUs (Intel Xeon).", "rev-vdW-DF2 single point on a molecule in its crystal's shape, in VASP, 2 runs (53 atoms): 144 to 170 s each on 16 vCPUs (AMD EPYC).", "a search of a molecule's shapes, with the learned potential OrbMol-v2 (53 atoms): 308 s on 8 vCPUs (AMD EPYC).", "rev-vdW-DF2 relaxation of a molecule in VASP, 3 runs (53 atoms): 1,153 to 1,585 s each on 16 vCPUs (AMD EPYC, Intel Xeon).", "single points on a molecule, up to r²SCAN+rVV10, in VASP (53 atoms): 411 s on 16 vCPUs (AMD EPYC).", "single points on a molecule, up to PBE0, in VASP (53 atoms): 439 s on 16 vCPUs (AMD EPYC)."]}